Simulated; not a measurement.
{"formula": "HoPO4", "space_group": "I4_1/amd", "property": "the optical frequencies, with the atoms that move in each", "method": {"name": "lattice dynamics at Γ, starting from the crystal as relaxed in SCAN", "program": "VASP 6.6.1", "run_in": "SCAN", "as_run": ["VASP calculated the vibrations at Γ from displacements in SCAN, for the relaxed crystal."], "in_general": "The harmonic frequencies at the zone centre of the primitive cell are calculated in the ground state's own method and magnetic order, for a metal or an insulator. They leave out the longitudinal shift, anharmonicity and the rest of the zone, so they can't show that a crystal is stable. Against 15 or more crystals' measurements, r²SCAN's and HSE06's highest frequency was typically 2 or 3% off, more if soft. Our DFT code gives the force constants, or VASP the forces on displaced atoms, from which our own scripts take them. The scripts impose the crystal's symmetry and the acoustic sum rule, and find the modes.", "caveats": ["Our PAW files hold the 4f electrons of Ho in the core, as those of a trivalent ion, so its 4f moments and levels are left out unless a method treats that shell by name."]}, "notes": ["VASP calculated the vibrations at Γ from displacements in SCAN, for the relaxed crystal."], "structure": {"origin_choice": 2, "cell": {"a": 6.835, "c": 5.982}, "sites": [["Ho", "4a", 0, 0.75, 0.125], ["P", "4b", 0, 0.25, 0.375], ["O", "16h", 0, 0.0743, 0.2146]], "relaxed_in": "SCAN", "starting_structure": "a measured one from the Crystallography Open Database"}, "values": {"lowest_optical_vibration_at_Γ_in_cm⁻¹": 113, "highest_vibration_at_Γ_without_the_longitudinal_shift_in_cm⁻¹": 1063}, "notes_on_the_results": {"notes": ["Optical vibrations at Γ in cm⁻¹, each with the element that has the largest share of its kinetic energy: 113 (100% O), 131 (×2, 78% Ho), 139 (95% Ho), 179 (×2, 76% O), 192 (×2, 48% O), 233 (100% O), 258 (55% O), 289 (×2, 73% O), 301 (68% O), 326 (100% O), 329 (×2, 97% O), 415 (100% O), 481 (100% O), 514 (×2, 72% O), 558 (100% O), 574 (×2, 79% O), 629 (65% O), 651 (70% O), 986 (100% O), 991 (×2, 59% O), 1000 (100% O), 1019 (×2, 59% O), 1061 (55% O), 1063 (60% O). In a polar crystal these are the transverse frequencies.", "Each element's frequency in cm⁻¹, if one of its atoms moved in every primitive cell, all in step, with the other atoms held, as a root mean square over sites and directions: Ho 150, P 737 and O 595. The root mean square of all the frequencies at Γ, with the three acoustic ones as zero, is 575 cm⁻¹."]}, "run_times": {"this_calculation": ["VASP, SCAN forces in one displaced cell for Γ phonons, 12 runs (12 atoms, 4×4×4 k-mesh): 46 s to 1.8 min each on 16 vCPUs (AMD EPYC), summing to 15 min."]}}